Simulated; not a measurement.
{"formula": "Hf2AlSi2", "space_group": "Immm", "property": "surface energy and work function", "of": {"face": "(1 2 1)", "termination": "Hf, with Si at 0.29 Å beneath it as cut"}, "method": {"name": "r²SCAN on a slab", "program": "dft", "known_error": "In our r²SCAN tests, work functions were 0.2 eV too low on average and up to 0.7 (37 faces of 16 crystals), and five elements' mean surface energies within 21% of measurement; compounds' are untested."}, "notes": ["The surface stress is rough: in our test on one face of a metal, it went from 0.8 to 1.9 N/m with the mesh and the thickness.", "The cut breaks 15.7 Hf–Al (2.97 to 3.22 Å), 15.7 Hf–Si (2.77 to 2.78 Å), 10.4 Hf–Hf (3.44 Å), 5.2 Al–Si (2.50 Å) and 2.6 Si–Si (2.37 Å) bonds per nm², for the two new faces together.", "The slab is bare and stoichiometric. A learned potential (PET-OMat) chose its cut and starting positions, from which r²SCAN relaxed it. A reconstruction may have been missed, and no other thickness was tried.", "The values leave out spin–orbit coupling."], "structure": {"cell": {"a": 3.844, "b": 5.566, "c": 7.751}, "sites": [["Hf", "4i", 0, 0, 0.2915], ["Al", "2b", 0, 0.5, 0.5], ["Si", "4g", 0, 0.2867, 0]], "relaxed_in": "r²SCAN", "starting_structure": "a calculated one from the Alexandria database", "slab": {"atoms": 30, "thickness_A": 13.0, "surface_cell": {"a": 5.14, "b": 7.48, "gamma": 95.7}}}, "values": {"surface_energy_J_per_m2": 1.39, "work_function_eV": 3.87, "tensile_surface_stress_averaged_over_directions_N_per_m": 1.4, "outer_atoms_move_out_from_slab_middle_A": {"Hf": -0.3}}, "ground_state": {"method": "r²SCAN", "program": "dft", "energy_above_hull_meV_per_atom": 15, "magnetic_order": "none"}, "run_times": {"this_property": ["The learned potential PET-OMat, first guess at the structure, which DFT may not use (5 atoms): 6 s on 4 vCPUs (AMD EPYC).", "The learned potential PET-OMat, screening and relaxations of candidate slabs, 3 runs (at most 112 atoms): from 37 s (1 face) to 1.9 min (12 faces) on 16 vCPUs, summing to 3.4 min.", "r²SCAN relaxation in a fixed cell (30 atoms, 35 k-points, cell with vacuum, 5 steps): 4 s on one H100 GPU.", "r²SCAN relaxation in a fixed cell, 4 runs (cell with vacuum): from 53 s (20 atoms, 100 k-points, 4 steps) to 82 s (40 atoms, 35 k-points, 6 steps) on 16 vCPUs (Intel Xeon), summing to 4.5 min.", "r²SCAN single point, 6 runs: from 22 s (5 atoms, 15×15×15 k-mesh) to 4.8 min (40 atoms, 88 k-points, cell with vacuum) on 16 vCPUs, summing to 11 min.", "r²SCAN single point, 4 runs: from 32 s (5 atoms, 2,541 k-points) to 97 s (10 atoms, 1,320 k-points) on 4 vCPUs, summing to 4.7 min.", "Together these used 5.3 vCPU-hours and 4 s of an H100.", "These runs were for 5 cuts of its faces together."]}}